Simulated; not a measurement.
{"formula": "LaMnOSe2", "space_group": "C2/m", "property": "relaxed structure and formation energy", "method": {"name": "r²SCAN", "program": "dft", "known_error": "On magnetic metals in our tests, it missed measured formation enthalpies by 0.08 eV per atom and volumes by 2% on average. Its competing phases and elements may have used any of our builds. Put on one zero, their energies agreed within 0.13 meV per atom in nine of ten, but about one magnetic run in fifty ended in another state."}, "notes": ["A learned potential took the relaxation's first steps, and DFT finished it. No distortion of lower symmetry was looked for, except any that an order of spins or orbitals brings, so the crystal may be unstable against one.", "The hull is built from a list of measured and predicted phases of these elements, in the same method. Most of those were relaxed by a learned potential and then loosely by DFT, which in a few left the potential's cell as it was.", "In our tests the cohesive energies of 22 transition metals missed by 0.4 eV per atom on average, and a compound carries its elements' errors in proportion.", "The states at the Fermi level are averaged over about 0.1 eV.", "A label such as Mn1 counts that element's sites, in the structure's order.", "Our list of phases has no other structure of this formula, so none was compared.", "Without a U, r²SCAN can turn an insulating sulfide or selenide with moments into a metal, as r²SCAN did GaV₄S₈ in our tests, though most such metals had no gap in HSE06 either.", "r²SCAN can give a metal moments that are too large, or that the real one lacks, and can choose the wrong order."], "values": {"formation_energy_eV_per_atom": -2.103, "energy_above_hull_meV_per_atom": 2, "cohesive_energy_eV_per_atom": 5.11, "band_gap_eV": 0.0, "states_at_fermi_level_per_eV_per_atom": 0.26, "unenhanced_sommerfeld_coefficient_mJ_per_K2_per_mol_of_atoms": 0.62, "density_g_per_cm3": 6.25, "volume_Å3_per_atom": 19.55, "magnetic_order": "ferromagnetic", "kind_of_order_is_decided_in_this_method": true, "net_moment_μB_per_formula_unit": 4.01, "dimensions_of_bonding": 3, "is_polar": false, "nearest_neighbours_Å": {"Mn–O": 1.94, "La–O": 2.41, "Mn–Se": 2.59}, "neighbours": {"La": "3 O (2 at 2.41 and 1 at 2.49 Å) and 6 Se at 3.17 to 3.27 Å [1 more Se at 3.95 Å]", "Mn1": "6 Se (4 at 2.59 and 2 at 2.60 Å) [MnSe₆ octahedron, angles 80 to 100°]", "Mn2": "2 O at 1.94 Å (180° apart) and 4 Se at 2.70 Å [MnO₂Se₄ octahedron, angles 85 to 95°]", "O": "1 Mn at 1.94 Å and 3 La (2 at 2.41 and 1 at 2.49 Å)", "Se1": "3 Mn (1 at 2.60 and 2 at 2.70 Å) and 3 La (1 at 3.17 and 2 at 3.26 Å)", "Se2": "2 Mn at 2.59 Å (100° apart) and 3 La (1 at 3.22 and 2 at 3.27 Å)"}, "shortest_distances_of_other_pairs_Å": {"La–Mn": 3.55, "La–La": 3.89, "Mn–Mn": 3.97}, "lowest_mixture_of_other_formulas": [{"formula": "La2MnO2Se2", "space_group": "P-4m2", "share_of_atoms": 0.7, "formation_energy_eV_per_atom": -2.717, "structure_is_by_analogy": true}, {"formula": "MnSe2", "space_group": "P-3m1", "share_of_atoms": 0.3, "formation_energy_eV_per_atom": -0.675, "structure_is_from": "our own calculations"}], "energy_above_that_mixture_meV_per_atom": 2}, "structure": {"cell": {"a": 11.499, "b": 3.968, "c": 8.569, "beta": 90.97}, "sites": [["La", "4i", 0.2288, 0, 0.6925], ["Mn", "2a", 0, 0, 0], ["Mn", "2d", 0, 0.5, 0.5], ["O", "4i", 0.3361, 0, 0.4429], ["Se", "4i", 0.0467, 0, 0.2975], ["Se", "4i", 0.3571, 0, 0.029]], "relaxed_in": "r²SCAN", "before_relaxation": {"source": "a guess, made by putting other elements into another crystal's structure, and relaxing or resizing it with learned potentials", "space_group": "C2/m", "cell": {"a": 11.534, "b": 3.927, "c": 8.545, "beta": 90.99}, "sites": [["La", "4i", 0.2292, 0, 0.6934], ["Mn", "2a", 0, 0, 0], ["Mn", "2d", 0, 0.5, 0.5], ["O", "4i", 0.3372, 0, 0.4431], ["Se", "4i", 0.0458, 0, 0.2982], ["Se", "4i", 0.3565, 0, 0.0284]]}}, "notes_on_the_results": {"notes": ["Through its 3 O and 6 Se, La shares faces with 2 La and 2 Mn, edges with 4 La and 4 Mn, and corners with 4 La and 4 Mn. Through its 6 Se, Mn1 shares faces with 2 La, edges with 4 La and 2 Mn, and corners with 4 La and 4 Mn (Mn–Se–Mn 126°). Through its 2 O and 4 Se, Mn2 shares faces with 2 La, edges with 4 La and 2 Mn, and corners with 4 La and 4 Mn (Mn–Se–Mn 126°).", "The formation energy is relative to double hcp La, antiferromagnetic δ-Mn (lower in r²SCAN than its usual form), O₂ molecules and trigonal Se.", "The MnSe₂ in the mixture lies 47 meV per atom below a measured form, which is in space group Pa-3 (COD 1010097).", "The relaxed crystal is itself among the listed phases, one built by analogy with a form of LaVOSe₂.", "Its electrons could fill whole bands, but these overlap the next by at least 0.75 eV."]}, "run_times": {"relaxation_and_ground_state": ["The learned potential PET-OMat, first guess at the structure, which DFT may not use (10 atoms): 8 s on 4 vCPUs (AMD EPYC).", "r²SCAN single point (10 atoms, 48 k-points, spin-polarised): 12 s on 4 vCPUs (AMD EPYC).", "r²SCAN single point, 18 runs (spin-polarised): from 9 s (10 atoms, 240 k-points, light settings) to 72 s (40 atoms, 60 k-points, light settings) on 16 vCPUs (AMD EPYC), summing to 7.8 min.", "r²SCAN relaxation, 4 runs (spin-polarised): from 29 s (10 atoms, 240 k-points, 9 steps) to 1.7 min (20 atoms, 120 k-points, 6 steps) on 16 vCPUs (AMD EPYC), summing to 3.5 min.", "r²SCAN single point with band energies, 2 runs (10 atoms, 432 k-points, spin-polarised): 23 s (bands at 26 k-points) and 52 s (bands at 315 k-points) on 16 vCPUs (AMD EPYC).", "Together these used 3.3 vCPU-hours."]}}